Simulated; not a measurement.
{"formula": "CuCrSbO6", "space_group": "P4_2nm", "property": "lattice thermal conductivity", "of": {"temperature_K": 300}, "method": {"name": "the phonons' Boltzmann equation with three-phonon, four-phonon and isotope scattering but none by spins, and wave-like tunnelling between branches, on forces from r²SCAN+U", "program": "The DFT code, phono3py 4.13 and FourPhonon 1.3, with our own scripts for the force constants", "known_error": "In our test of r²SCAN near 300 K on 44 crystals that are bonded in three dimensions, it lay typically 13% above single crystals' measured values and 50% above polycrystals', and one in ten was off by a factor of 2. None of those was a metal or a magnet, or held hydrogen."}, "notes": ["The conductivity is a mean over directions, for the perfect lattice as it is at 0 K, whether or not that survives to this temperature.", "The forces are those of the ferrimagnetic state that was calculated, at 0 K. Heat that the spins carry is left out, and so is their scattering of phonons. That scattering would lower the lattice's part, above all where the spins are disordered. In our test at 300 K, MnF₂, MnO and MnTe, and NiO and Fe₂O₃ with a U, came out at 0.7 to 1.4 times their measured conductivities, but Cr₂O₃ at 3.4 times.", "The strongest bonds set the cubic forces' share, which says little of a loosely held atom.", "The carriers' medians are weighted by the heat that each mode carries, and that of the free path needn't be the product of the other two. These medians follow whichever modes still carry the heat, so more scattering can raise them.", "Branches are counted from the lowest at each wavevector.", "The phonons' mesh has 405 wavevectors, and a listed mode's share of the heat is that of all its equivalent wavevectors together. The modes nearest Γ also stand for the longer waves that the mesh misses, so their shares, and those of the lowest frequencies, depend on the mesh.", "Tunnelling between branches is in the conductivity, and is left out of the shares of the heat and of the medians.", "The crystal is taken as perfectly ordered, and any mixing of its elements on one kind of site, as in a solid solution, would usually lower the conductivity, and greatly if their masses differ widely.", "The heat capacity and the diffusivity too are the vibrations' alone.", "Wavevectors q are in the reciprocal axes of the conventional cell.", "The values leave out spin–orbit coupling.", "The remaining notes are on the crystal's structure and ground state.", "r²SCAN binds monovalent Cu in oxides too weakly against divalent Cu and the metal, by about 0.1 eV for each Cu atom in our test against measurement. So it makes Cu₂O unstable against CuO and Cu, though the real one is stable.", "r²SCAN+U can choose the wrong magnetic order, or give one to a crystal that really has none."], "caution": "Some of these results are doubtful; see the notes after them.", "values": {"conductivity_W_per_m_K": 14, "conductivity_by_axis_W_per_m_K": {"a": 14, "b": 14, "c": 15}, "isotopically_pure_conductivity_W_per_m_K": 14, "conductivity_in_100_nm_grains_W_per_m_K": 8.9, "conductivity_by_axis_within_one_100_nm_grain_W_per_m_K": {"a": 9.0, "b": 9.0, "c": 8.6}, "frequency_below_which_heat_is_carried_in_100_nm_grains_cm-1": {"50%": 117, "90%": 265}, "percent_of_heat_by_the_lowest_three_branches_in_100_nm_grains": 58, "lattice_thermal_diffusivity_mm2_per_s": 4.8, "isochoric_heat_capacity_MJ_per_m3_K": 2.97, "heat_carriers": {"median_free_path_nm": 47, "median_speed_km_per_s": 3.8, "median_lifetime_ps": 10, "percent_of_heat_capacity_that_carries_half_the_heat": 1.2}, "frequency_below_which_heat_is_carried_cm-1": {"50%": 91, "90%": 215}, "percent_of_heat_by_frequency_cm-1": {"0 to 50": 15, "50 to 100": 40, "100 to 150": 25, "150 to 200": 8, "200 to 250": 3, "250 to 300": 4, "over 300": 4}, "percent_of_heat_by_branch": {"1": 28, "2": 20, "3": 23, "4": 4, "5": 9, "6": 3, "7 to 54": 14}, "modes_that_carry_the_most_heat": [{"branch": 3, "at": "q = (0, 0, 1/5)", "equivalent_wavevectors": 2, "frequency_cm-1": 62, "speed_km_per_s": 8.3, "lifetime_ps": 71, "percent_of_heat": 6.5}, {"branch": 3, "at": "q = (1/9, 0, 0)", "equivalent_wavevectors": 4, "frequency_cm-1": 55, "speed_km_per_s": 6.5, "lifetime_ps": 30, "percent_of_heat": 3.9}, {"branch": 3, "at": "q = (1/9, 0, 1/5)", "equivalent_wavevectors": 8, "frequency_cm-1": 81, "speed_km_per_s": 7.0, "lifetime_ps": 15, "percent_of_heat": 3.6}, {"branch": 1, "at": "q = (1/9, 0, 1/5)", "equivalent_wavevectors": 8, "frequency_cm-1": 43, "speed_km_per_s": 3.9, "lifetime_ps": 46, "percent_of_heat": 3.6}, {"branch": 1, "at": "q = (1/9, 0, 0)", "equivalent_wavevectors": 4, "frequency_cm-1": 31, "speed_km_per_s": 3.8, "lifetime_ps": 54, "percent_of_heat": 2.4}, {"branch": 2, "at": "q = (1/9, 0, 0)", "equivalent_wavevectors": 4, "frequency_cm-1": 47, "speed_km_per_s": 5.6, "lifetime_ps": 24, "percent_of_heat": 2.3}, {"branch": 1, "at": "q = (2/9, 1/9, 0)", "equivalent_wavevectors": 8, "frequency_cm-1": 65, "speed_km_per_s": 5.9, "lifetime_ps": 16, "percent_of_heat": 2.3}, {"branch": 2, "at": "q = (1/9, 0, 1/5)", "equivalent_wavevectors": 8, "frequency_cm-1": 55, "speed_km_per_s": 5.0, "lifetime_ps": 18, "percent_of_heat": 2.2}], "heat_capacity_weighted_anharmonic_linewidth_percent_of_frequency": 1.3, "cubic_forces_at_classical_thermal_displacements_percent_of_harmonic": 14, "four_phonon_percent_of_heat_carrying_phonons_scattering": 3, "tunnelling_percent_of_conductivity": 3}, "structure": {"cell": {"a": 4.512, "c": 9.05}, "sites": [["Cu", "2a", 0, 0, 0], ["Cr", "2a", 0, 0, 0.3329], ["Sb", "2a", 0, 0, 0.6655], ["O", "4c", 0.1919, 0.1919, 0.1708], ["O", "4c", 0.1937, 0.1937, 0.495], ["O", "4c", 0.2042, 0.2042, 0.8319]], "relaxed_in": "r²SCAN+U (U = 1 eV on Cr)", "starting_structure": "a calculated one from the Alexandria database"}, "ground_state": {"method": "r²SCAN+U", "program": "dft", "energy_above_hull_meV_per_atom": 55, "magnetic_order": "ferrimagnetic"}, "notes_on_the_results": {"notes": ["The force constants were fitted to the forces in 78 randomly displaced supercells, without the long-range forces of Born charges, which couldn't be calculated.", "The conductivity would be 3% higher without four-phonon scattering, and 1% higher in the relaxation-time approximation.", "Our own correction for the longest sound waves, which phono3py's mesh samples poorly, gives 13% of the conductivity.", "The grains' walls are taken to scatter every phonon. The conductivity in grains includes 0.42 W/(m K) of tunnelling, which was calculated again with the walls' scattering added to the modes' widths. The values by axis within one grain include tunnelling.", "By the fitted force constants, the lowest optical mode at Γ is 113 cm⁻¹, moving the atoms mostly perpendicular to c, with 71% of its kinetic energy on Sb; and the lowest mode of the waves that double the cell, at Z, is 63 cm⁻¹, moving the atoms mostly perpendicular to c, with 46% of its kinetic energy on Sb, 22% on O, 17% on Cu and 15% on Cr. A mode can be low because its atoms are heavy, so these shares needn't show which atom is held most loosely. But a separate calculation by frozen waves gave 49 cm⁻¹ for the lowest mode of the waves that double the cell. So at least one of the two calculations is off there, and the conductivity may be too.", "A separate calculation of its harmonic spectrum, by frozen waves, found no imaginary mode at its own wavevectors.", "The remaining notes are on the crystal's structure and ground state.", "The crystal has moments on Cu, which has no U, and in our tests on such compounds so narrow a gap in r²SCAN+U was typically a seventh of HSE06's."]}, "run_times": {"this_property": ["Drawing of randomly displaced supercells: 3 s on 4 vCPUs (AMD EPYC).", "r²SCAN+U single point, 23 runs (spin-polarised): from 7 s (72 atoms, 36 k-points) to 15 s (90 atoms, 4×4×4 k-mesh) on one H100 GPU, summing to 3.7 min.", "r²SCAN+U single point, 32 runs (spin-polarised): from 2.7 min (54 atoms, 36 k-points) to 21 min (72 atoms, 3×3×3 k-mesh) on 4 vCPUs, summing to 3.6 h.", "r²SCAN+U single point, 27 runs (spin-polarised): from 99 s to 4.5 min (both of those: 90 atoms, 24 k-points) on 16 vCPUs, summing to 68 min.", "PBEsol+U single point, 7 runs (18 atoms, spin-polarised): from 5 s (32 k-points, light settings) to 48 s (486 k-points) on 4 vCPUs, summing to 2.5 min.", "PBEsol+U search for the lowest filling of the orbitals, 2 runs (18 atoms, 16 k-points, spin-polarised, light settings): 7 to 45 s each on 4 vCPUs.", "PBEsol+U relaxation (18 atoms, 192 k-points, spin-polarised, 9 steps): 97 s on 4 vCPUs (Intel Xeon 6975P-C).", "PBEsol+U single point with band energies, 3 runs (18 atoms, 486 k-points, spin-polarised): from 76 s (bands at 33 k-points) to 3.1 min (bands at 12 k-points) on 4 vCPUs, summing to 6.4 min.", "phono3py and FourPhonon, phonon Boltzmann transport with three-phonon scattering and randomly sampled four-phonon processes, after a fit of force constants to given forces (18 atoms, 405 three-phonon q-points): 3.7 min on 16 vCPUs (AMD EPYC).", "Together these used 35 vCPU-hours and 3.7 min of an H100."]}}